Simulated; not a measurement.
{"formula": "Ag2CdSiSe2S2", "space_group": "C2", "property": "refractive index and optical absorption", "method": {"name": "r²SCAN by independent particles, moved to HSE06's gap, without excitons, local fields, phonons or spin–orbit coupling", "program": "dft", "known_error": "In our tests on 54 crystals with direct gaps over 1.2 eV, it missed the refractive index measured below the gap by 3% on average, while Abbe numbers were about a quarter too high, and absorption near the edge was often only half the measured."}, "notes": ["The onsets share the error of HSE06's gap. In our tests on 80 compounds of Cu or Ag, HSE06 missed the measured gap by 0.35 eV on average, and was usually too narrow.", "The remaining notes are on the crystal's structure and ground state.", "r²SCAN puts Cu's and Ag's filled d levels too high, so such a compound's gap is typically 0.6 to 1.1 eV too narrow, and can close."], "caution": "Some of these results are doubtful; see the notes after them.", "values": {"refractive_index_at_long_wavelengths": 2.48, "electronic_permittivity": 6.15, "refractive_index_at_589_nm": 2.7, "refractive_index_at_589_nm_by_polarisation": {"along b": 2.68, "at 21° from c": 2.68, "at 46° from a": 2.76}, "birefringence_at_long_wavelengths": 0.057, "birefringence_at_589_nm": 0.085, "abbe_number": null, "onset_of_direct_absorption_at_1_per_μm_eV": 1.91, "onset_above_band_gap_eV": 0.19, "onset_of_direct_absorption_at_10_per_μm_eV": 3.23, "direct_absorption_at_589_nm_per_μm": 2.1, "efficiency_of_an_ideal_solar_cell_0.5_μm_thick_by_direct_absorption_percent": 20.7}, "structure": {"cell": {"a": 13.063, "b": 5.672, "c": 5.688, "beta": 115.07}, "sites": [["Ag", "4c", 0.2498, 0, 0.288], ["Cd", "2a", 0, 0.5174, 0], ["Si", "2b", 0, 0.0245, 0.5], ["Se", "4c", 0.1207, 0.7952, 0.8347], ["S", "4c", 0.1065, 0.2328, 0.382]], "relaxed_in": "r²SCAN", "starting_structure": "a calculated one from the Open Quantum Materials Database"}, "ground_state": {"method": "r²SCAN", "program": "dft", "energy_above_hull_meV_per_atom": 33, "magnetic_order": "none"}, "notes_on_the_results": {"notes": ["Every transition is moved up by 0.61 eV, which makes the least direct gap 1.85 eV, as in HSE06. The band gap in HSE06 is 1.72 eV, and without phonons nothing is absorbed between the two.", "The transition across r²SCAN's least direct gap, at Γ, is allowed: its Kane energy 2|p|²/m is 3.1 eV, as a mean over polarisations. That is summed over the 2 transitions within about 0.03 eV of the lowest.", "Some polarisation reaches 1 per μm at 1.88 eV, and at 2.32 eV all of them do, a spread of 0.45 eV.", "Up to 9 eV, the mean ε₂, smoothed, has peaks of 7.1 at 4.7 eV, 8.7 at 5.6 eV and 7.2 at 7.6 eV.", "Light of 589 nm lies above the direct gap, so the index there is the real part of a complex one, which we haven't tested and which can change fast with the wavelength. The mean index rises by 0.0578 from 656 to 486 nm, for an Abbe number of 29.5, which doesn't count, since the crystal absorbs at or near those wavelengths.", "Sunlight (AM1.5G) offers 22.0 mA/cm² above the band gap of 1.72 eV, of which a film 500 nm thick on a mirror, with no reflection at its front, absorbs 16.0. With only the radiative loss of a perfect absorber with that gap, a film's efficiency would be 20.7%."]}, "run_times": {"this_property": ["HSE06 single point with band energies (8 atoms, 75 k-points, bands at 2 k-points): 91 s on 16 vCPUs (Intel Xeon).", "r²SCAN single point with independent-particle optics, 2 runs (8 atoms, 96 k-points): 15 s (1 k-point for the optics, 13 empty bands) and 4.1 min (36 empty bands) on 4 vCPUs.", "Together these used 42 vCPU-minutes."]}}